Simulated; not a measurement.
{"formula": "Sc7Ga3N2", "space_group": "Cmmm", "property": "optical response and colour of a metal", "method": {"name": "r²SCAN", "program": "dft", "known_error": "In our tests on 21 metals, its reflectance near 633 nm missed the measured one by 4 percentage points in the median, but by 19 to 28 in copper, TiN and AuAl₂, and in an earlier test by 38 in VN."}, "notes": ["The spectrum is that of independent particles, without local fields or spin–orbit coupling. The free electrons' damping isn't calculated, but taken as 0.1 eV. The transitions between bands are smeared by 0.1 eV, and their lifetimes, which would smooth peaks and dips, are left out.", "A reflectance is a flat surface's at normal incidence, and the colour is that of its mirror reflection in daylight. They and ε are means over polarisations. The film is free-standing and has that mean ε, and the sunlight is AM1.5G. The sphere is far smaller than the wavelength, and a value for a range is a mean over photon energy.", "The lowest plasmon is taken as the first energy at which ε₁ rises through zero with an ε₂ under 2, or under 5 if that zero is sharp. The strongest peak of energy loss can lie far higher. Over 8 eV ε₁ often grazes zero, so the plasmon can be many eV wide, and another zero could have counted. Its energy hasn't been tested against measurement."], "structure": {"cell": {"a": 4.383, "b": 21.989, "c": 4.283}, "sites": [["Sc", "2a", 0, 0, 0], ["Sc", "4i", 0, 0.2011, 0], ["Sc", "4i", 0, 0.3966, 0], ["Sc", "4j", 0, 0.0973, 0.5], ["Ga", "2c", 0.5, 0, 0.5], ["Ga", "4j", 0, 0.3065, 0.5], ["N", "4i", 0, 0.0996, 0]], "relaxed_in": "r²SCAN", "starting_structure": "a guess, made by putting other elements into a known structure and scaling its cell"}, "values": {"unscreened_plasma_energy_of_free_electrons_eV": 2.08, "least_unscreened_plasma_energy_over_polarisations_eV": 1.79, "polarisation_of_plasmon_and_onset": "along c", "lowest_plasmon_eV": 14.59, "interband_onset_eV": null, "reflectance_percent": {"450 nm": 49, "550 nm": 50, "633 nm": 51, "650 nm": 52}, "permittivity_at_633_nm": {"ε1": 6.3, "ε2": 22}, "interband_ε2": {"0.5 eV": 27, "0.75 eV": 15, "1 eV": 13, "1.25 eV": 17, "1.5 eV": 20, "2 eV": 22, "3 eV": 15, "5 eV": 9.9}, "colour_CIELAB": {"L*": 76, "a*": 2, "b*": 1, "C*": 2}, "sunlight_absorbed_by_an_opaque_piece_percent": 51, "daylight_through_a_10_nm_film_percent": 24, "width_of_hyperbolic_range_eV": 0.0, "absorption_of_a_small_sphere_in_water_um2_per_um3": {"400 to 700 nm": 14, "700 to 1350 nm": 3.7}, "mean_interband_ε2_from_800_to_2500_nm": 17}, "ground_state": {"method": "r²SCAN", "program": "dft", "energy_above_hull_meV_per_atom": 53, "magnetic_order": "none"}, "notes_on_the_results": {"notes": ["The free electrons' plasma energy is 2.08 eV (2.1 along a, 1.8 along b and 2.3 along c). The plasmon is given for light polarised along c, where the crystal conducts best. That polarisation's ε₁ first rises through zero at 0.40 eV, but with an ε₂ of 28 that is too damped to count as a plasmon. The lowest zero that is sharp, or has little loss, is the plasmon at 14.59 eV.", "Up to 8 eV, the mean ε₂ of the transitions between bands has a local peak of 24 at 1.8 eV. For light polarised along c, the ε₂ of the transitions between bands is already over 1 at 0.3 eV, the lowest energy that is looked at, so no onset is given. A clear window, in which it stays under 1 just above the plasmon, is looked for only where the plasmon lies under 5 eV.", "At 633 nm, depending on the polarisation, it reflects 51% along a, 55% along b and 48% along c, a contrast of 7 points.", "The absorption of a small sphere of it in water has no strong, clear peak between 0.5 and 5 eV, but rises to 50 μm² per μm³ by 5 eV. The sphere's plasmon needs ε₁ near −3.5 and a small ε₂.", "From 4.28 eV to 5.16 eV, ε₁ is negative for one polarisation and positive for another, and that is the widest of several such stretches. But to count as hyperbolic it has to be larger in size than ε₂ in both, and no such range is 0.05 eV wide. Within that stretch it comes nearest at 4.92 eV, where ε is −1.7 + 8.5i along a, 1.6 + 8.9i along b and −0.71 + 11i along c."]}, "run_times": {"this_property": ["r²SCAN single point with independent-particle optics (12 atoms, 280 k-points, 97 empty bands): 30 min on 4 vCPUs (AMD EPYC)."]}}